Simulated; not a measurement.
{"formula": "Sr7Bi3O2", "space_group": "I4/mmm", "property": "surface energy and work function", "of": {"face": "(1 0 1)", "terminations": ["SrO, with Sr at 0.46 Å beneath it as cut", "Sr, with Bi at 0.60 Å beneath it as cut"]}, "method": {"name": "r²SCAN+rVV10 on a slab", "program": "dft", "known_error": "In our r²SCAN tests, work functions were 0.2 eV too low on average and up to 0.7 (37 faces of 16 crystals), and five elements' mean surface energies within 21% of measurement; compounds' are untested."}, "notes": ["The surface stress is rough: in our test on one face of a metal, it went from 0.8 to 1.9 N/m with the mesh and the thickness.", "The cut breaks 13.9 Sr–Bi (3.47 to 3.65 Å) and 4.2 Sr–O (2.52 to 3.09 Å) bonds per nm², for the two new faces together.", "The slab's two sides differ, so its energy and stress are their means, and any pair of numbers is in the order of the terminations.", "The slab is bare and stoichiometric. A learned potential (PET-OMat) chose its cut and starting positions, from which r²SCAN+rVV10 relaxed it, with its middle held. A reconstruction may have been missed, and no other thickness was tried.", "The values leave out spin–orbit coupling."], "values": {"mean_surface_energy_J_per_m2": 0.55, "work_function_eV": [2.63, 2.56], "mean_tensile_surface_stress_averaged_over_directions_N_per_m": 1.0, "outer_atoms_move_out_from_slab_middle_A": [{"Sr": 0.16, "O": -0.15}, {"Sr": -0.47}]}, "structure": {"cell": {"a": 5.038, "c": 28.02}, "sites": [["Sr", "2a", 0, 0, 0], ["Sr", "4e", 0, 0, 0.2003], ["Sr", "8g", 0, 0.5, 0.0941], ["Bi", "2b", 0, 0, 0.5], ["Bi", "4e", 0, 0, 0.3207], ["O", "4e", 0, 0, 0.09]], "relaxed_in": "r²SCAN+rVV10", "starting_structure": "a calculated one from the Alexandria database", "slab": {"atoms": 36, "thickness_A": 14.9, "surface_cell": {"a": 5.04, "b": 14.46, "gamma": 100.0}}}, "ground_state": {"method": "r²SCAN+rVV10", "program": "dft", "energy_above_hull_meV_per_atom": 54, "magnetic_order": "none"}, "notes_on_the_results": {"notes": ["Another cut of this face gives 0.59 J/m²."]}, "run_times": {"this_property": ["The learned potential PET-OMat, first guess at the structure, which DFT may not use (12 atoms): 15 s on 4 vCPUs (AMD EPYC).", "The learned potential PET-OMat, screening and relaxations of candidate slabs, 4 runs: from 79 s (at most 112 atoms, 1 face) to 5.5 min (at most 112 atoms, 12 faces) on 16 vCPUs, summing to 10 min.", "r²SCAN+rVV10 relaxation in a fixed cell (12 atoms, 64 k-points, cell with vacuum, 5 steps): 45 s on 4 vCPUs (Intel Xeon 6975P-C).", "r²SCAN+rVV10 relaxation in a fixed cell, 4 runs (cell with vacuum): from 2.8 min (36 atoms, 24 k-points, 6 steps) to 13 min (72 atoms, 12 k-points, 7 steps) on 16 vCPUs (AMD EPYC), summing to 25 min.", "r²SCAN+rVV10 single point, 2 runs (12 atoms): 28 s (121 k-points, cell with vacuum) and 64 s (605 k-points) on 4 vCPUs (Intel Xeon 6975P-C).", "r²SCAN+rVV10 single point, 7 runs: from 40 s (12 atoms, 616 k-points) to 11 min (72 atoms, 24 k-points, cell with vacuum) on 16 vCPUs (AMD EPYC), summing to 21 min.", "r²SCAN+rVV10 single point (24 atoms, 308 k-points): 4 s on one H100 GPU.", "Together these used 15 vCPU-hours and 4 s of an H100.", "These runs were for 5 cuts of its faces together."]}}